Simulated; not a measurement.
{"conductor": "W2N (fcc metal with ordered N in half of its octahedral holes)", "space_group": "I4_1/amd (141)", "shape": "a free-standing wire along [001]", "atoms_in_the_bare_cut's_repeat": "W12N6", "nominal_diameter_nm_at_r²SCAN's_lattice": 0.59, "series": ["The wires of W2N (fcc metal with ordered N in half of its octahedral holes) along [001]"], "about": "The ballistic conductance counts the channels that are open along the current, with the atoms at rest. It's the most that this perfect periodic structure could pass, with ideal contacts, and isn't a resistivity: a real line conducts far less once it's longer than a mean free path, and roughness can scatter its surface's states most.", "method": "Plane-wave PAW DFT in VASP, in r²SCAN, PBEsol, RPBE and PBEsol+SOC, at 450 eV, with the datasets N and W_sv, about 11 Å of vacuum and no dipole correction. The structure is r²SCAN's, and in PBEsol and RPBE it's scaled evenly to that method's own bulk volume, without being relaxed again. PBEsol+SOC adds spin–orbit coupling to PBEsol's converged potential, without further self-consistency. The self-consistent run, which gives the work function, has a Gaussian smearing of 0.06 eV, and k-points that span 150 Å or more. In its fixed potential we took the bands and their slopes at 24 k-points in r²SCAN, on a mesh that is 3 times as fine near the Fermi level. Our own script then continued each level linearly across its cell of that mesh, found the chemical potential at 300 K, and averaged the number of open channels over the electrons' energies. The bulk's values are calculated likewise, along the same direction. The nominal diameter and cross-section are those of a cylinder that holds the conductor's atoms at the bulk's mean volume for an atom. The excess energy is at 0 K, over as much of the bulk crystal as its atoms make. 1 fΩ m² is 10⁻¹⁵ Ω m², and one quantum is 77.5 µS.", "structure_found_by": "Of the round cuts of about this diameter through the crystal, we took the one that breaks the fewest bonds for its girth and keeps near the formula, by a count of bonds and not by DFT. It keeps r²SCAN's bulk lattice along its axis, in the shortest repeat. PBEsol relaxed all its atoms, both as cut and from a shaken start with no symmetry. The shaken one ended no lower, to within 7 meV, so r²SCAN then relaxed the other. Longer repeats and other packings weren't searched, so it needn't be the lowest form, and a real wire might reconstruct or break up. r²SCAN's relaxation has 0.1 eV of smearing, and k-points that span 80 Å or more. With those it also tried a start with parallel moments and one with mixed signs. No moment of 0.1 μB stayed that lowers the cell by 3 meV. r²SCAN's final run at that structure had no spin and a conductance along [001] of 0.315 per fΩ m². Another start ended 9 meV lower, with a largest moment of 0.14 μB and a conductance along [001] of 0.038 per fΩ m². On k-points that span 150 Å, a new start gained 8.5 meV at best. We then relaxed it once more, from that other start, with those k-points and the final run's smearing, and with each stage taking the last one's density. It then lay 10 meV below the first of those two states. The results are all at this last structure, where the other methods start from its moments, and take a start from larger ones only if it ends over 3 meV lower. Another magnetic order may be lower still.", "tests": "Our sums gave free electrons' exact conductance within 1% in one, two and three dimensions, but they can miscount at a node or a small gap, usually upwards, unless the mesh there is very fine. Several metals' bulk conductances are within about 1% of those that a second code, our DFT code, gave by another method, and CoSi's and CuAl2's within 3%. A finer mesh moved most tested bulks' by at most about 1%. In six wires, of Cu, Ru, Mo, NiAl, CoSi and NbAs, a cutoff of 600 eV, 5 Å more vacuum or denser k-points in the self-consistent run moved r²SCAN's conductance by at most 1.3%, its excess energy by 0.2% and its work function by 0.09 eV (2%). Two other settings matter more. ", "lab_check": "The conductance hasn't been checked against measurements. The work functions missed our check, on 24 clean faces of ten elements, in films of 1.5 nm or more, against Derry, Kern and Worth's recommended values (as arXiv:1902.07811 quotes them). On average r²SCAN's were 0.28 eV (5.9%) off, PBEsol's 0.20 eV (4.2%) and RPBE's 0.41 eV (8.7%), mostly too low, where our mark was 5%. Their changes between faces were 38 to 43% off, against a mark of 35%, though about 89% had the right sign.", "doubts": ["Some of these results are doubtful; see the notes after them."], "results": {"r²SCAN": {"ballistic_conductance_along": {"[001]": {"in_quanta_of_2e2_over_h": 0.0976, "per_area_of_the_cross_section_per_fOhm_m2": 0.0273, "the_bulk's_per_fOhm_m2": 0.722, "over_the_bulk's": 0.0378, "quanta_with_the_chemical_potential_shifted_by_eV": {"-0.2": 1.88, "-0.1": 0.806, "+0.1": 0.901, "+0.2": 1.35}, "conductivity_over_the_bulk's_if_all_states_had_one_lifetime": 0.0161}}, "gap_eV": 0.16, "density_of_states_at_the_chemical_potential_per_eV_and_atom_of_the_conductor": 0.0438, "the_bulk's_density_of_states": 0.504, "work_function_eV": 3.68, "excess_energy_eV_per_atom": 1.394, "excess_energy_per_nominal_surface_J_m2": 2.74, "moments_in_the_atoms'_spheres_muB": {"least": -0.14, "most": 0.14, "sum": 0.0}}, "PBEsol": {"lengths_scaled_by": 0.9955, "ballistic_conductance_along": {"[001]": {"in_quanta_of_2e2_over_h": 0.861, "per_area_of_the_cross_section_per_fOhm_m2": 0.243, "the_bulk's_per_fOhm_m2": 0.744, "over_the_bulk's": 0.327, "quanta_with_the_chemical_potential_shifted_by_eV": {"-0.2": 2.67, "-0.1": 1.78, "+0.1": 1.24, "+0.2": 1.26}, "conductivity_over_the_bulk's_if_all_states_had_one_lifetime": 0.153}}, "density_of_states_at_the_chemical_potential_per_eV_and_atom_of_the_conductor": 0.297, "the_bulk's_density_of_states": 0.529, "work_function_eV": 3.82, "excess_energy_eV_per_atom": 1.488, "excess_energy_per_nominal_surface_J_m2": 2.95, "moments_in_the_atoms'_spheres_muB": "none"}, "RPBE": {"lengths_scaled_by": 1.0084, "ballistic_conductance_along": {"[001]": {"in_quanta_of_2e2_over_h": 0.755, "per_area_of_the_cross_section_per_fOhm_m2": 0.208, "the_bulk's_per_fOhm_m2": 0.722, "over_the_bulk's": 0.288, "quanta_with_the_chemical_potential_shifted_by_eV": {"-0.2": 2.8, "-0.1": 1.74, "+0.1": 1.55, "+0.2": 1.06}, "conductivity_over_the_bulk's_if_all_states_had_one_lifetime": 0.137}}, "gap_eV": 0.03, "density_of_states_at_the_chemical_potential_per_eV_and_atom_of_the_conductor": 0.275, "the_bulk's_density_of_states": 0.553, "work_function_eV": 3.62, "excess_energy_eV_per_atom": 1.189, "excess_energy_per_nominal_surface_J_m2": 2.3, "moments_in_the_atoms'_spheres_muB": "none"}, "PBEsol+SOC": {"lengths_scaled_by": 0.9955, "ballistic_conductance_along": {"[001]": {"in_quanta_of_2e2_over_h": 1.05, "per_area_of_the_cross_section_per_fOhm_m2": 0.296, "the_bulk's_per_fOhm_m2": 0.707, "over_the_bulk's": 0.419, "quanta_with_the_chemical_potential_shifted_by_eV": {"-0.2": 1.52, "-0.1": 1.42, "+0.1": 0.921, "+0.2": 0.677}, "conductivity_over_the_bulk's_if_all_states_had_one_lifetime": 0.115}}, "density_of_states_at_the_chemical_potential_per_eV_and_atom_of_the_conductor": 0.739, "the_bulk's_density_of_states": 0.569}}, "agreement_on_the_conductance_per_area": {"[001]": {"range_across_methods_as_percent_of_their_mean": 139, "it_is": "below the bulk's in every method"}}, "inside_the_wire": {"about": "In r²SCAN.", "a_bond_joins_atoms_of_the_ideal_cut_within_A": 2.53, "percent_of_the_bulk's_bonds_lost": 28, "mean_change_in_a_bond's_length_percent": 0.4, "widest_distance_across_between_nuclei_A": 4.9, "percent_of_atoms_that_lost_a_bond": 89}, "structure_in_r²SCAN": {"repeat_A": [[7.8595, 0.0, 0.0]], "currents'_directions": {"[001]": [1.0, 0.0, 0.0]}, "atoms_A": [["W", 2.228, 3.95, 5.764], ["W", 5.405, 3.95, 5.864], ["N", -0.044, 3.95, 5.696], ["W", 0.486, 3.95, 7.819], ["W", 3.667, 3.95, 7.92], ["N", 5.937, 3.95, 7.988], ["W", 3.999, 1.895, 5.983], ["W", 7.615, 2.001, 5.875], ["N", 1.891, 1.773, 5.678], ["W", 6.138, 2.001, 7.809], ["W", 1.898, 1.897, 7.7], ["N", 4.006, 1.771, 8.006], ["W", 3.998, 6.005, 5.983], ["W", 7.615, 5.9, 5.874], ["N", 1.891, 6.127, 5.677], ["W", 6.138, 5.899, 7.809], ["W", 1.897, 6.003, 7.699], ["N", 4.006, 6.129, 8.005]], "their_moments_muB": [-0.07, 0.0, 0.0, 0.0, 0.07, 0.0, -0.06, 0.14, 0.0, -0.14, 0.06, 0.0, -0.06, 0.14, 0.0, -0.14, 0.06, 0.0]}, "notes_on_the_results": {"doubts": ["It has moments in r²SCAN, unlike the bulk in these runs. r²SCAN tends to overestimate a metal's moments, so they may be too large or spurious.", "The methods differ by over half on the largest moment, which is part of their spread.", "In r²SCAN two starts ended in different states of the spins, and this is the lowest that we found.", "In r²SCAN and RPBE it has a gap, so only thermal carriers conduct, and their number is very unsure, as these functionals usually underestimate gaps. The work function is then counted from within that gap.", "In PBEsol the conductance changes by over half within 0.1 eV of the chemical potential, so a small error in the levels would move it much."]}, "run_times": ["r²SCAN relaxation of a bulk crystal, in VASP, 2 runs (6 atoms): 112 to 322 s each on 16 vCPUs (AMD EPYC).", "r²SCAN bands of a bulk crystal, in VASP (6 atoms): 611 s on 32 vCPUs (AMD EPYC).", "PBEsol relaxation of a bulk crystal, in VASP, 2 runs (6 atoms): 56 to 221 s each on 16 vCPUs (AMD EPYC).", "PBEsol bands of a bulk crystal, in VASP (6 atoms): 318 s on 32 vCPUs (AMD EPYC).", "RPBE relaxation of a bulk crystal, in VASP, 2 runs (6 atoms): 102 to 159 s each on 16 vCPUs (AMD EPYC).", "RPBE bands of a bulk crystal, in VASP (6 atoms): 230 s on 32 vCPUs (AMD EPYC).", "PBEsol bands with spin–orbit coupling of a bulk crystal, in VASP (6 atoms): 969 s on 32 vCPUs (AMD EPYC).", "PBEsol relaxation of a wire, in VASP, 2 runs (18 atoms): 258 to 474 s each on 32 vCPUs (AMD EPYC).", "r²SCAN relaxation of a wire, in VASP (18 atoms): 586 s on 32 vCPUs (AMD EPYC).", "r²SCAN single point of a wire, in VASP, 6 runs (18 atoms): 260 to 4,872 s each on 32 vCPUs (AMD EPYC, Intel Xeon).", "r²SCAN bands of a wire, in VASP, 2 runs (18 atoms): 1,141 to 2,614 s each on 32 vCPUs (AMD EPYC, Intel Xeon).", "r²SCAN single point of a bulk crystal, in VASP (6 atoms): 444 s on 16 vCPUs (AMD EPYC).", "PBEsol bands of a wire, in VASP, 2 runs (18 atoms): 796 to 1,439 s each on 32 vCPUs (AMD EPYC).", "PBEsol single point of a bulk crystal, in VASP (6 atoms): 116 s on 16 vCPUs (AMD EPYC).", "RPBE bands of a wire, in VASP, 2 runs (18 atoms): 450 to 1,032 s each on 32 vCPUs (Intel Xeon).", "RPBE single point of a bulk crystal, in VASP (6 atoms): 316 s on 16 vCPUs (AMD EPYC).", "PBEsol bands with spin–orbit coupling of a wire, in VASP, 2 runs (18 atoms): 1,681 to 2,382 s each on 32 vCPUs (AMD EPYC, Intel Xeon).", "r²SCAN relaxation and then bands of a wire, in VASP (18 atoms): 4,140 s on 32 vCPUs (Intel Xeon).", "PBEsol single point of a wire, in VASP (18 atoms): 375 s on 32 vCPUs (AMD EPYC).", "RPBE single point of a wire, in VASP (18 atoms): 442 s on 32 vCPUs (Intel Xeon)."]}